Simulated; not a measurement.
{"material": "AuSn on InGaAs₂(001)", "family": "metallic compounds on III–V and II–VI semiconductors", "design": {"semiconductor": "InGaAs2", "face": "(001)", "contact": "AuSn"}, "name": "AuSn on InGaAs₂(001)", "semiconductor": "InGaAs2", "semiconductor_face": "(001)", "contact": "AuSn", "contact_structure": "relaxed from COD 1510301", "contact_space_group": "P6_3/mmc", "spin": "none, so any magnetic order is left out", "terminating_element": null, "segregated_element": null, "method": "Periodic cells of alternating semiconductor and contact, each with two interfaces and its own orientation of the contact, which takes the strain. The learned potential PET-MAD chose each cell's endings and arrangement. Our DFT code then relaxed all but the semiconductor's middle in r²SCAN (PAW, 480 eV). A barrier joins r²SCAN's Fermi level to the bulk's HSE06 band edges through the electrostatic potential in that middle, with spin–orbit coupling in the valence edge. It and the interface energy are means of the cell's two interfaces. The interface energy is against the bulk semiconductor and the strained contact, whose strain energy is the learned potential's, at the chemical potentials given, which are in the middle of any range that is left free, and against the pure element for any added atoms. That with no reservoir has each cell at the potentials that favour it least, of those that the two crystals allow with the difference between the two mixed elements held as given. A relaxation has settled once its forces are under 0.12 eV/Å and the next step promises under 0.03 eV, or once they are under 0.35 eV/Å and two steps have gained under 0.03 eV.", "check_against_measurements": {"summary": "This method failed its comparison with measurements on such contacts. Against 47 published barriers of cleanly laid contacts on III–V crystals, nearly all pure metals and two on an antimony-covered face, it was 0.30 eV off (root mean square), and 0.19 eV too low on average. The difference between two contacts on one crystal was 0.22 eV off, which is worse than the 0.17 eV of predicting none, though the difference between two semiconductors under one metal did beat that. These compounds, the ordered alloys and interface energies are unchecked. So these values are this method's, and aren't known to be a real contact's.", "properties": {}}, "notes": ["arsenic's chemical potential is against its layers as r²SCAN relaxed them, which lie much further apart than in grey arsenic", "every interface is clean and at 0 K; the search lets the outer 3 to 4 Å of each crystal mix, which for a reactive metal can take up most or all of the contact, as that may be only 11 Å thick", "the search is short and can miss the lowest arrangement, and the barriers have no image lowering or band bending", "the k-mesh is shifted to leave out the zone's centre, so states at a band's very edge aren't sampled; a negative barrier means that the Fermi level lies in the band, and its size is rough", "VASP supplied the band edges' small steps from the k-mesh to the true extrema, and the spin–orbit shift", "the two mixed elements' chemical potentials differ as the energies of formation of InAs and GaAs do, or as nearly as the contact allows", "InGaAs₂ is an ordered crystal, which stands for the alloy with equal parts"], "caution": "Some of these results are doubtful; see the notes after them.", "electron_barrier_eV": 0.1, "hole_barrier_eV": 0.41, "hse06_band_gap_eV": 0.52, "interface_energy_J_per_m2": 0.61, "interface_energy_with_no_reservoir_J_per_m2": 0.72, "values_are": "means over the cells", "cells_without_a_result": 0, "barrier_standard_error_eV": 0.1, "barrier_standard_error_is": "from the 0.14 eV by which such a contact's cells usually scatter", "chemical_potentials_against_the_elements_eV": {"In": -0.36, "Ga": -0.49, "As": -0.36, "Au": -0.19, "Sn": -0.19}, "cells": [{"contact_face": "(10-11)", "contact_strains_percent": [0.5, -2.8], "area_angstrom2": 86.3, "formula": "As40Au23Ga20In25Sn24", "electron_barrier_eV": 0.19, "hole_barrier_eV": 0.32, "interface_energy_J_per_m2": 0.58, "k_mesh": [4, 4, 1], "largest_force_eV_per_angstrom": 0.06, "relaxation_settled": true, "thickest_mixed_layer_angstrom": 0.0, "contact_atoms": 47, "contact_atoms_over_3.6_angstrom_from_the_semiconductors": 30, "structure_from_the_learned_potential": {"lattice_angstrom": [[4.154, 8.308, 0.0], [-8.308, 4.154, 0.0], [4.012, 2.509, 38.476]], "species": ["Sn", "Sn", "Sn", "Au", "Au", "Au", "Sn", "Sn", "Sn", "Au", "Au", "Sn", "Sn", "Sn", "Au", "In", "In", "In", "In", "In", "As", "As", "As", "As", "As", "Ga", "Ga", "Ga", "Ga", "Ga", "As", "As", "As", "As", "As", "In", "In", "In", "In", "In", "As", "As", "As", "As", "As", "Ga", "Ga", "Ga", "Ga", "Ga", "As", "As", "As", "As", "As", "In", "In", "In", "In", "In", "As", "As", "As", "As", "As", "Ga", "Ga", "Ga", "Ga", "Ga", "As", "As", "As", "As", "As", "In", "In", "In", "In", "In", "As", "As", "As", "As", "As", "Ga", "Ga", "Ga", "Ga", "Ga", "As", "As", "As", "As", "As", "In", "In", "In", "In", "In", "Au", "Au", "Au", "Au", "Au", "Sn", "Sn", "Sn", "Sn", "Sn", "Sn", "Au", "Au", "Au", "Sn", "Sn", "Sn", "Au", "Au", "Au", "Sn", "Sn", "Sn", "Au", "Au", "Au", "Sn", "Sn", "Sn", "Au", "Au", "Au"], "cartesian_positions_angstrom": [[-6.866, 6.107, -15.622], [-2.722, 7.528, -15.652], [1.568, 8.806, -15.31], [0.728, 4.344, -14.252], [-3.484, 9.792, -14.155], [-3.446, 2.84, -14.048], [-0.146, 6.707, -13.008], [-4.367, 5.277, -13.051], [-4.204, 12.231, -13.041], [-6.939, 6.232, -12.702], [-2.775, 7.466, -12.626], [-1.257, 3.317, -12.399], [-1.168, 9.817, -12.494], [-5.408, 8.606, -12.394], [1.559, 8.709, -12.238], [2.099, 6.519, -10.439], [-2.052, 11.05, -10.11], [-6.281, 5.602, -10.142], [-2.098, 5.751, -10.486], [-2.112, 1.874, -9.988], [-0.019, 6.236, -8.823], [-4.185, 10.455, -8.703], [-4.112, 6.188, -8.752], [-0.062, 10.423, -8.514], [0.034, 2.062, -8.548], [-4.105, 4.215, -7.221], [-4.148, 8.312, -7.391], [-0.023, -0.018, -7.211], [0.052, 4.224, -7.32], [-0.061, 8.256, -7.307], [-6.218, 4.157, -5.897], [2.114, 4.158, -5.954], [2.027, 8.293, -5.916], [-2.014, 4.172, -5.914], [-2.116, 8.298, -5.943], [-2.077, 10.385, -4.323], [-6.231, 6.231, -4.323], [2.077, 6.231, -4.323], [-2.077, 2.077, -4.323], [-2.077, 6.231, -4.323], [-4.154, 2.077, -2.726], [-4.154, 6.231, -2.726], [-4.154, 10.385, -2.726], [0.0, 2.077, -2.726], [0.0, 6.231, -2.726], [-4.154, 4.154, -1.363], [-4.154, 8.308, -1.363], [0.0, 0.0, -1.363], [0.0, 4.154, -1.363], [0.0, 8.308, -1.363], [-6.231, 4.154, 0.0], [2.077, 4.154, 0.0], [2.077, 8.308, 0.0], [-2.077, 4.154, 0.0], [-2.077, 8.308, 0.0], [-2.077, 10.385, 1.597], [-6.231, 6.231, 1.597], [2.077, 6.231, 1.597], [-2.077, 2.077, 1.597], [-2.077, 6.231, 1.597], [-4.154, 2.077, 3.195], [-4.154, 6.231, 3.195], [-4.154, 10.385, 3.195], [0.0, 2.077, 3.195], [0.0, 6.231, 3.195], [-4.154, 4.154, 4.557], [-4.154, 8.308, 4.557], [0.0, 0.0, 4.557], [0.0, 4.154, 4.557], [0.0, 8.308, 4.557], [-6.228, 4.148, 5.923], [2.076, 4.154, 5.925], [2.078, 8.31, 5.926], [-2.078, 4.143, 5.931], [-2.077, 8.299, 5.922], [-2.081, 10.376, 7.516], [-6.235, 6.228, 7.518], [2.08, 6.234, 7.523], [-2.076, 6.224, 7.524], [-2.094, 2.07, 7.542], [-4.156, 6.229, 9.117], [-4.149, 10.381, 9.124], [0.001, 2.066, 9.122], [0.004, 6.243, 9.126], [-0.026, 10.356, 9.144], [0.026, 4.158, 10.461], [-4.166, 4.146, 10.47], [-4.129, 8.305, 10.486], [-8.3, 4.145, 10.494], [-0.004, 8.288, 10.541], [-2.069, 4.121, 11.784], [-6.2, 8.31, 11.838], [-6.238, 4.153, 11.883], [-2.089, 8.262, 11.936], [2.094, 8.286, 11.9], [-2.205, 6.116, 13.484], [-2.166, 2.09, 13.454], [-6.364, 6.263, 13.483], [2.074, 6.198, 13.508], [-2.187, 10.379, 13.504], [-0.051, 3.113, 15.062], [-4.352, 5.318, 15.123], [-0.102, 5.882, 15.2], [-4.113, 2.5, 15.236], [-4.159, 10.516, 15.34], [-0.399, 8.345, 16.232], [-0.49, 0.704, 16.142], [-4.417, 7.809, 16.122], [-2.104, 4.42, 16.548], [-6.144, 3.441, 16.737], [1.946, 6.014, 16.966], [-6.424, 6.174, 17.396], [-2.371, 7.314, 17.841], [1.701, 8.665, 18.014], [-3.179, 2.694, 19.188], [1.062, 3.92, 19.184], [-3.119, 9.622, 19.217], [-1.564, 5.019, 19.306], [2.566, 6.452, 19.682], [-5.775, 3.777, 19.461], [-4.288, 6.103, 19.596], [-0.162, 7.4, 19.769], [-0.091, 0.558, 19.704], [-0.976, 9.792, 21.062], [-0.917, 2.898, 21.028], [-5.189, 8.312, 21.113], [-1.616, 5.139, 22.496], [2.456, 6.569, 22.511], [-5.842, 3.847, 22.405], [-0.167, 7.583, 22.631], [-0.208, 0.749, 22.648], [-4.222, 6.163, 22.56]]}, "structure_relaxed_in_r2scan": {"lattice_angstrom": [[4.154, 8.308, 0.0], [-8.308, 4.154, 0.0], [3.965, 2.537, 38.507]], "species": ["Sn", "Sn", "Sn", "Au", "Au", "Au", "Sn", "Sn", "Sn", "Au", "Au", "Sn", "Sn", "Sn", "Au", "In", "In", "In", "In", "In", "As", "As", "As", "As", "As", "Ga", "Ga", "Ga", "Ga", "Ga", "As", "As", "As", "As", "As", "In", "In", "In", "In", "In", "As", "As", "As", "As", "As", "Ga", "Ga", "Ga", "Ga", "Ga", "As", "As", "As", "As", "As", "In", "In", "In", "In", "In", "As", "As", "As", "As", "As", "Ga", "Ga", "Ga", "Ga", "Ga", "As", "As", "As", "As", "As", "In", "In", "In", "In", "In", "As", "As", "As", "As", "As", "Ga", "Ga", "Ga", "Ga", "Ga", "As", "As", "As", "As", "As", "In", "In", "In", "In", "In", "Au", "Au", "Au", "Au", "Au", "Sn", "Sn", "Sn", "Sn", "Sn", "Sn", "Au", "Au", "Au", "Sn", "Sn", "Sn", "Au", "Au", "Au", "Sn", "Sn", "Sn", "Au", "Au", "Au", "Sn", "Sn", "Sn", "Au", "Au", "Au"], "cartesian_positions_angstrom": [[-6.869, 6.078, -15.654], [-2.748, 7.505, -15.658], [1.553, 8.78, -15.372], [0.799, 4.334, -14.284], [-3.443, 9.79, -14.143], [-3.382, 2.802, -14.05], [-0.096, 6.646, -12.956], [-4.327, 5.208, -13.005], [-4.161, 12.204, -13.001], [-6.915, 6.232, -12.75], [-2.739, 7.465, -12.642], [-1.223, 3.393, -12.368], [-1.133, 9.828, -12.471], [-5.371, 8.584, -12.363], [1.582, 8.721, -12.253], [2.064, 6.472, -10.441], [-2.069, 11.101, -10.095], [-6.31, 5.648, -10.165], [-2.136, 5.777, -10.466], [-2.129, 1.903, -10.001], [-0.044, 6.239, -8.8], [-4.206, 10.442, -8.701], [-4.145, 6.199, -8.731], [-0.073, 10.417, -8.5], [0.013, 2.065, -8.535], [-4.113, 4.213, -7.221], [-4.167, 8.317, -7.38], [-0.038, -0.021, -7.215], [0.041, 4.22, -7.311], [-0.07, 8.257, -7.294], [-6.229, 4.156, -5.901], [2.103, 4.158, -5.945], [2.017, 8.292, -5.913], [-2.023, 4.174, -5.913], [-2.13, 8.302, -5.938], [-2.077, 10.385, -4.323], [-6.231, 6.231, -4.323], [2.077, 6.231, -4.323], [-2.077, 2.077, -4.323], [-2.077, 6.231, -4.323], [-4.154, 2.077, -2.726], [-4.154, 6.231, -2.726], [-4.154, 10.385, -2.726], [0.0, 2.077, -2.726], [0.0, 6.231, -2.726], [-4.154, 4.154, -1.363], [-4.154, 8.308, -1.363], [0.0, 0.0, -1.363], [0.0, 4.154, -1.363], [0.0, 8.308, -1.363], [-6.231, 4.154, 0.0], [2.077, 4.154, 0.0], [2.077, 8.308, 0.0], [-2.077, 4.154, 0.0], [-2.077, 8.308, 0.0], [-2.077, 10.385, 1.597], [-6.231, 6.231, 1.597], [2.077, 6.231, 1.597], [-2.077, 2.077, 1.597], [-2.077, 6.231, 1.597], [-4.154, 2.077, 3.195], [-4.154, 6.231, 3.195], [-4.154, 10.385, 3.195], [0.0, 2.077, 3.195], [0.0, 6.231, 3.195], [-4.154, 4.154, 4.557], [-4.154, 8.308, 4.557], [0.0, 0.0, 4.557], [0.0, 4.154, 4.557], [0.0, 8.308, 4.557], [-6.228, 4.152, 5.916], [2.077, 4.156, 5.918], [2.078, 8.311, 5.919], [-2.077, 4.146, 5.925], [-2.077, 8.301, 5.914], [-2.076, 10.378, 7.508], [-6.226, 6.23, 7.511], [2.087, 6.234, 7.518], [-2.065, 6.227, 7.519], [-2.086, 2.07, 7.535], [-4.146, 6.23, 9.106], [-4.142, 10.385, 9.112], [0.01, 2.074, 9.11], [0.015, 6.246, 9.118], [-0.02, 10.357, 9.13], [0.037, 4.162, 10.455], [-4.16, 4.145, 10.454], [-4.126, 8.307, 10.474], [-8.293, 4.152, 10.477], [0.009, 8.294, 10.531], [-2.065, 4.136, 11.758], [-6.193, 8.314, 11.813], [-6.224, 4.167, 11.848], [-2.08, 8.268, 11.904], [2.111, 8.314, 11.871], [-2.208, 6.127, 13.47], [-2.117, 2.116, 13.452], [-6.326, 6.268, 13.484], [2.093, 6.22, 13.47], [-2.175, 10.39, 13.472], [-0.029, 3.074, 15.08], [-4.316, 5.334, 15.124], [-0.069, 5.86, 15.13], [-4.088, 2.499, 15.23], [-4.146, 10.525, 15.303], [-0.414, 8.322, 16.223], [-0.466, 0.684, 16.19], [-4.39, 7.83, 16.118], [-2.056, 4.435, 16.552], [-6.109, 3.454, 16.735], [1.951, 5.95, 16.962], [-6.396, 6.197, 17.414], [-2.366, 7.276, 17.861], [1.68, 8.64, 18.002], [-3.231, 2.66, 19.238], [1.029, 3.908, 19.216], [-3.158, 9.595, 19.229], [-1.638, 5.039, 19.411], [2.492, 6.454, 19.713], [-5.829, 3.777, 19.473], [-4.325, 6.101, 19.589], [-0.185, 7.443, 19.794], [-0.142, 0.538, 19.733], [-1.02, 9.787, 21.071], [-0.933, 2.894, 21.044], [-5.188, 8.308, 21.11], [-1.627, 5.147, 22.533], [2.438, 6.55, 22.534], [-5.869, 3.846, 22.404], [-0.208, 7.582, 22.682], [-0.292, 0.742, 22.7], [-4.278, 6.144, 22.592]]}}, {"contact_face": "(10-10)", "contact_strains_percent": [4.8, 1.2], "area_angstrom2": 103.5, "formula": "As48Au34Ga24In24Sn32", "electron_barrier_eV": 0.01, "hole_barrier_eV": 0.51, "interface_energy_J_per_m2": 0.65, "rough_electron_barriers_at_the_semiconductors_upper_and_lower_faces_from_the_field_in_its_middle_eV": [-0.14, 0.17], "k_mesh": [4, 2, 1], "largest_force_eV_per_angstrom": 0.049, "relaxation_settled": true, "thickest_mixed_layer_angstrom": 0.0, "contact_atoms": 66, "contact_atoms_over_3.6_angstrom_from_the_semiconductors": 49, "structure_from_the_learned_potential": {"lattice_angstrom": [[4.154, 4.154, 0.0], [-12.462, 12.462, 0.0], [3.461, -0.148, 38.992]], "species": ["Sn", "Sn", "Sn", "Sn", "Sn", "Sn", "Sn", "Sn", "Au", "Au", "Au", "Au", "Au", "Au", "Au", "Au", "In", "In", "In", "In", "In", "In", "As", "As", "As", "As", "As", "As", "Ga", "Ga", "Ga", "Ga", "Ga", "Ga", "As", "As", "As", "As", "As", "As", "In", "In", "In", "In", "In", "In", "As", "As", "As", "As", "As", "As", "Ga", "Ga", "Ga", "Ga", "Ga", "Ga", "As", "As", "As", "As", "As", "As", "In", "In", "In", "In", "In", "In", "As", "As", "As", "As", "As", "As", "Ga", "Ga", "Ga", "Ga", "Ga", "Ga", "As", "As", "As", "As", "As", "As", "In", "In", "In", "In", "In", "In", "As", "As", "As", "As", "As", "As", "Ga", "Ga", "Ga", "Ga", "Ga", "Ga", "As", "As", "As", "As", "As", "As", "Sn", "Sn", "Sn", "Sn", "Sn", "Sn", "Au", "Au", "Sn", "Au", "Au", "Au", "Au", "Au", "Sn", "Au", "Au", "Au", "Sn", "Sn", "Sn", "Sn", "Sn", "Sn", "Sn", "Sn", "Au", "Au", "Au", "Au", "Au", "Au", "Au", "Au", "Sn", "Sn", "Sn", "Sn", "Sn", "Sn", "Sn", "Sn", "Au", "Au", "Au", "Au", "Au", "Au", "Au", "Au"], "cartesian_positions_angstrom": [[-6.908, 10.668, -14.56], [-0.397, 4.665, -14.436], [-3.776, 7.495, -14.396], [-9.934, 13.938, -14.505], [-6.638, 14.482, -13.298], [-0.056, 7.975, -13.122], [-3.441, 10.912, -13.056], [-0.782, 1.276, -13.098], [-8.195, 10.057, -12.198], [-2.541, 8.396, -12.102], [-1.686, 3.816, -12.147], [-5.773, 11.973, -12.212], [-10.883, 12.801, -12.148], [-5.372, 8.018, -12.022], [1.099, 4.387, -11.984], [-8.232, 12.96, -11.491], [-2.068, 6.1, -10.608], [2.055, 2.388, -10.384], [-6.126, 10.007, -10.278], [-1.965, 10.209, -10.171], [-10.395, 10.8, -10.223], [2.019, 6.241, -10.101], [-8.356, 14.63, -8.676], [-3.997, 6.19, -8.693], [-8.263, 10.37, -8.697], [-0.15, 6.24, -8.688], [-4.115, 10.393, -8.645], [0.044, 2.072, -8.645], [-8.329, 8.319, -7.272], [-8.284, 12.488, -7.338], [-4.154, 4.144, -7.294], [-4.121, 8.28, -7.305], [0.004, 0.044, -7.234], [-0.033, 4.169, -7.304], [-6.245, 12.468, -5.927], [-10.351, 12.462, -5.931], [-2.068, 8.309, -5.918], [-6.219, 8.304, -5.944], [2.054, 4.16, -5.922], [-2.086, 4.145, -5.916], [-6.231, 10.385, -4.323], [-10.385, 10.385, -4.323], [-2.077, 6.231, -4.323], [-6.231, 6.231, -4.323], [2.077, 2.077, -4.323], [-2.077, 2.077, -4.323], [-4.154, 10.385, -2.726], [-8.308, 10.385, -2.726], [0.0, 6.231, -2.726], [-4.154, 6.231, -2.726], [-8.308, 14.54, -2.726], [0.0, 2.077, -2.726], [-8.308, 8.308, -1.363], [-8.308, 12.462, -1.363], [-4.154, 4.154, -1.363], [-4.154, 8.308, -1.363], [0.0, 0.0, -1.363], [0.0, 4.154, -1.363], [-6.231, 12.462, 0.0], [-10.385, 12.462, 0.0], [-2.077, 8.308, 0.0], [-6.231, 8.308, 0.0], [2.077, 4.154, 0.0], [-2.077, 4.154, 0.0], [-6.231, 10.385, 1.597], [-10.385, 10.385, 1.597], [-2.077, 6.231, 1.597], [-6.231, 6.231, 1.597], [2.077, 2.077, 1.597], [-2.077, 2.077, 1.597], [-4.154, 10.385, 3.195], [-8.308, 10.385, 3.195], [0.0, 6.231, 3.195], [-4.154, 6.231, 3.195], [-8.308, 14.54, 3.195], [0.0, 2.077, 3.195], [-8.308, 8.308, 4.557], [-8.308, 12.462, 4.557], [-4.154, 4.154, 4.557], [-4.154, 8.308, 4.557], [0.0, 0.0, 4.557], [0.0, 4.154, 4.557], [-6.238, 12.453, 5.931], [-10.39, 12.463, 5.942], [-2.08, 8.311, 5.932], [-6.228, 8.312, 5.932], [2.085, 4.141, 5.934], [-2.074, 4.14, 5.92], [-2.1, 6.219, 7.494], [-2.019, 2.069, 7.512], [-6.218, 6.24, 7.52], [-6.267, 10.383, 7.532], [-6.256, 14.528, 7.521], [2.063, 2.075, 7.54], [0.015, 6.21, 9.051], [-4.159, 10.418, 9.106], [-4.145, 6.198, 9.143], [-8.322, 14.518, 9.146], [-8.349, 10.366, 9.162], [0.011, 2.091, 9.196], [-4.124, 8.343, 10.41], [0.025, 8.208, 10.452], [0.02, 4.236, 10.503], [-4.207, 12.451, 10.533], [-8.3, 16.58, 10.509], [-8.355, 12.442, 10.509], [-6.171, 8.301, 11.787], [-2.061, 8.245, 11.824], [-2.079, 4.166, 11.879], [2.103, 4.205, 11.908], [-6.329, 12.431, 11.93], [-10.413, 12.474, 11.937], [-5.75, 6.201, 13.374], [-1.39, 2.152, 13.511], [-6.205, 10.283, 13.604], [1.665, 2.156, 13.614], [-2.746, 6.224, 13.5], [-6.523, 14.543, 13.624], [-3.822, 10.779, 14.778], [-8.497, 9.528, 14.978], [0.307, 5.142, 15.178], [-8.658, 14.859, 15.323], [-5.145, 5.985, 16.234], [-3.31, 8.36, 16.462], [-1.894, 2.862, 16.174], [-6.014, 11.624, 16.449], [-8.717, 12.14, 15.903], [-2.195, 5.772, 16.13], [1.213, 2.978, 16.628], [-6.143, 8.68, 16.206], [-0.294, 7.67, 17.226], [-3.548, 10.873, 17.586], [-6.537, 14.218, 17.24], [3.493, 4.622, 17.05], [-3.997, 6.872, 18.72], [-6.926, 10.176, 18.676], [-10.012, 13.399, 18.45], [-0.869, 3.832, 18.563], [-6.485, 7.468, 19.934], [-9.466, 10.753, 19.741], [-0.183, 1.344, 19.806], [-3.524, 4.297, 19.853], [-4.486, 9.585, 20.014], [-7.512, 12.956, 19.735], [1.926, 3.498, 19.536], [-1.328, 6.349, 19.696], [-1.963, 8.848, 20.997], [-4.97, 12.275, 20.87], [-7.848, 15.509, 20.917], [1.307, 5.902, 20.933], [-5.468, 8.42, 22.386], [-8.542, 11.775, 22.208], [0.894, 2.431, 22.144], [-2.339, 5.336, 22.237], [-8.1, 9.026, 23.31], [-10.962, 12.304, 23.62], [-1.753, 2.795, 23.359], [-4.967, 5.723, 23.31], [-6.014, 11.127, 23.254], [-9.007, 14.452, 23.186], [0.295, 4.877, 23.474], [-2.939, 7.825, 23.608]]}, "structure_relaxed_in_r2scan": {"lattice_angstrom": [[4.154, 4.154, 0.0], [-12.462, 12.462, 0.0], [3.593, -0.234, 39.027]], "species": ["Sn", "Sn", "Sn", "Sn", "Sn", "Sn", "Sn", "Sn", "Au", "Au", "Au", "Au", "Au", "Au", "Au", "Au", "In", "In", "In", "In", "In", "In", "As", "As", "As", "As", "As", "As", "Ga", "Ga", "Ga", "Ga", "Ga", "Ga", "As", "As", "As", "As", "As", "As", "In", "In", "In", "In", "In", "In", "As", "As", "As", "As", "As", "As", "Ga", "Ga", "Ga", "Ga", "Ga", "Ga", "As", "As", "As", "As", "As", "As", "In", "In", "In", "In", "In", "In", "As", "As", "As", "As", "As", "As", "Ga", "Ga", "Ga", "Ga", "Ga", "Ga", "As", "As", "As", "As", "As", "As", "In", "In", "In", "In", "In", "In", "As", "As", "As", "As", "As", "As", "Ga", "Ga", "Ga", "Ga", "Ga", "Ga", "As", "As", "As", "As", "As", "As", "Sn", "Sn", "Sn", "Sn", "Sn", "Sn", "Au", "Au", "Sn", "Au", "Au", "Au", "Au", "Au", "Sn", "Au", "Au", "Au", "Sn", "Sn", "Sn", "Sn", "Sn", "Sn", "Sn", "Sn", "Au", "Au", "Au", "Au", "Au", "Au", "Au", "Au", "Sn", "Sn", "Sn", "Sn", "Sn", "Sn", "Sn", "Sn", "Au", "Au", "Au", "Au", "Au", "Au", "Au", "Au"], "cartesian_positions_angstrom": [[-6.918, 10.841, -14.628], [-0.484, 4.714, -14.427], [-3.862, 7.59, -14.391], [-10.037, 14.008, -14.527], [-6.789, 14.453, -13.324], [-0.064, 8.191, -13.085], [-3.442, 11.047, -13.056], [-0.872, 1.238, -13.134], [-8.201, 9.997, -12.329], [-2.562, 8.436, -12.071], [-1.692, 3.832, -12.129], [-5.848, 12.014, -12.202], [-10.985, 12.762, -12.146], [-5.335, 8.015, -11.956], [1.081, 4.268, -11.933], [-8.345, 12.879, -11.476], [-2.069, 6.126, -10.592], [2.126, 2.307, -10.353], [-6.167, 10.04, -10.297], [-1.988, 10.275, -10.138], [-10.324, 10.684, -10.26], [2.029, 6.183, -10.141], [-8.286, 14.622, -8.649], [-4.001, 6.183, -8.663], [-8.25, 10.36, -8.64], [-0.127, 6.224, -8.676], [-4.143, 10.378, -8.623], [0.054, 2.055, -8.653], [-8.316, 8.303, -7.254], [-8.276, 12.486, -7.317], [-4.139, 4.13, -7.289], [-4.119, 8.273, -7.296], [0.021, 0.036, -7.23], [-0.015, 4.151, -7.312], [-6.235, 12.466, -5.911], [-10.344, 12.467, -5.916], [-2.059, 8.306, -5.913], [-6.211, 8.302, -5.927], [2.064, 4.158, -5.922], [-2.07, 4.143, -5.915], [-6.231, 10.385, -4.323], [-10.385, 10.385, -4.323], [-2.077, 6.231, -4.323], [-6.231, 6.231, -4.323], [2.077, 2.077, -4.323], [-2.077, 2.077, -4.323], [-4.154, 10.385, -2.726], [-8.308, 10.385, -2.726], [0.0, 6.231, -2.726], [-4.154, 6.231, -2.726], [-8.308, 14.54, -2.726], [0.0, 2.077, -2.726], [-8.308, 8.308, -1.363], [-8.308, 12.462, -1.363], [-4.154, 4.154, -1.363], [-4.154, 8.308, -1.363], [0.0, 0.0, -1.363], [0.0, 4.154, -1.363], [-6.231, 12.462, 0.0], [-10.385, 12.462, 0.0], [-2.077, 8.308, 0.0], [-6.231, 8.308, 0.0], [2.077, 4.154, 0.0], [-2.077, 4.154, 0.0], [-6.231, 10.385, 1.597], [-10.385, 10.385, 1.597], [-2.077, 6.231, 1.597], [-6.231, 6.231, 1.597], [2.077, 2.077, 1.597], [-2.077, 2.077, 1.597], [-4.154, 10.385, 3.195], [-8.308, 10.385, 3.195], [0.0, 6.231, 3.195], [-4.154, 6.231, 3.195], [-8.308, 14.54, 3.195], [0.0, 2.077, 3.195], [-8.308, 8.308, 4.557], [-8.308, 12.462, 4.557], [-4.154, 4.154, 4.557], [-4.154, 8.308, 4.557], [0.0, 0.0, 4.557], [0.0, 4.154, 4.557], [-6.241, 12.449, 5.918], [-10.392, 12.459, 5.93], [-2.083, 8.307, 5.921], [-6.232, 8.31, 5.919], [2.08, 4.141, 5.922], [-2.076, 4.138, 5.91], [-2.115, 6.213, 7.491], [-2.027, 2.065, 7.508], [-6.229, 6.235, 7.511], [-6.282, 10.378, 7.523], [-6.264, 14.521, 7.511], [2.047, 2.072, 7.533], [0.001, 6.194, 9.03], [-4.177, 10.418, 9.079], [-4.163, 6.186, 9.126], [-8.334, 14.498, 9.12], [-8.364, 10.349, 9.136], [-0.004, 2.077, 9.179], [-4.158, 8.337, 10.382], [0.0, 8.195, 10.43], [0.002, 4.22, 10.488], [-4.228, 12.439, 10.524], [-8.315, 16.557, 10.486], [-8.377, 12.419, 10.491], [-6.208, 8.288, 11.754], [-2.098, 8.255, 11.773], [-2.102, 4.141, 11.836], [2.084, 4.168, 11.872], [-6.351, 12.404, 11.905], [-10.44, 12.448, 11.905], [-5.814, 6.188, 13.378], [-1.45, 2.116, 13.494], [-6.248, 10.248, 13.579], [1.626, 2.13, 13.579], [-2.809, 6.22, 13.397], [-6.565, 14.508, 13.597], [-3.891, 10.726, 14.803], [-8.551, 9.514, 14.944], [0.307, 5.34, 15.197], [-8.688, 14.807, 15.319], [-5.136, 6.04, 16.364], [-3.273, 8.406, 16.458], [-1.785, 2.905, 16.269], [-5.958, 11.699, 16.574], [-8.662, 12.072, 16.02], [-2.277, 5.796, 15.995], [1.218, 3.085, 16.505], [-6.123, 8.714, 16.117], [-0.246, 7.688, 17.246], [-3.477, 10.967, 17.626], [-6.603, 14.284, 17.28], [3.537, 4.612, 17.108], [-3.828, 6.982, 18.773], [-6.933, 10.048, 18.628], [-10.088, 13.411, 18.405], [-0.724, 3.888, 18.625], [-6.384, 7.454, 20.017], [-9.455, 10.747, 19.748], [-0.231, 1.364, 19.815], [-3.404, 4.348, 19.824], [-4.435, 9.602, 19.972], [-7.562, 12.937, 19.726], [1.98, 3.41, 19.697], [-1.213, 6.406, 19.78], [-1.859, 8.919, 21.02], [-5.003, 12.241, 20.851], [-7.809, 15.517, 20.945], [1.358, 5.93, 20.983], [-5.354, 8.498, 22.423], [-8.497, 11.78, 22.212], [0.891, 2.405, 22.198], [-2.283, 5.309, 22.252], [-8.045, 9.095, 23.198], [-10.948, 12.285, 23.58], [-1.708, 2.793, 23.468], [-4.868, 5.778, 23.382], [-5.952, 11.17, 23.363], [-8.975, 14.426, 23.239], [0.355, 4.888, 23.477], [-2.829, 7.862, 23.583]]}}], "notes_on_the_results": {"notes": ["at electron barriers under 0.17 eV the Fermi level is inside r²SCAN's own conduction band, whose electrons may hold the barrier up", "the search could add or remove atoms at the chemical potentials given, as if from a reservoir, and the interface energy includes what that gained; had the two crystals been their only source, with pure elements left over or the alloy's proportions shifted, the same cells would give 0.72 J/m², or less if those elements reacted in turn", "along (001) this ordered alloy is a stack of pure planes, and the search tried only three of each face's four endings, so which parent compound's layer meets the contact, and a surplus of up to a plane, may come from that limit or from only a slight preference", "the calculated gap is 0.2 to 0.4 eV narrower than the measured one"]}, "run_times": ["structure search with the learned potential PET-MAD, 2 runs (132 to 162 atoms): 840 to 970 s each on 16 vCPUs (AMD EPYC).", "r²SCAN relaxation in our DFT code (132 atoms): 211 s on 16 vCPUs (Intel Xeon).", "r²SCAN single point in our DFT code (132 atoms): 540 s on 60 vCPUs (AMD EPYC).", "r²SCAN relaxation in our DFT code (162 atoms): 300 s on 60 vCPUs (AMD EPYC).", "r²SCAN single point in our DFT code (162 atoms): 254 s on 60 vCPUs (Intel Xeon)."]}